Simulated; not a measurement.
{"material": "amorphous Zr₀.₇Ta₀.₃O₂.₁₅ on Si₃Ge", "family": "amorphous insulators on silicon, germanium and other cubic channels", "design": {"channel": "Si3Ge", "host": "Zr", "guest": "Ta", "share": 0.3, "nitrogen": 0}, "what": "one cell of amorphous Zr₀.₇Ta₀.₃O₂.₁₅", "formula": "Ta10Zr23O71", "method": "Quenched from the melt with the learned potential PET-MAD, which also gave the vibrations, and relaxed with its cell in r²SCAN (our DFT code). The gap with vibrations is from one snapshot, so its difference from the gap at rest is noisy. A gap is at Γ. It passes over one filled level for every 20 anions, and up to as many empty ones that are spread over fewer than ten atoms. The optical permittivity is from r²SCAN in VASP.", "check_against_measurements": {"summary": "This method failed its check, against internal photoemission from one group on 12 channels and photoemission from seven groups on silicon. Between channels, a change in the insulator's conduction edge over the channel's valence edge was 0.68 eV off (root mean square), where 0.5 was allowed and predicting no change gives 0.70. A change of insulator was 0.69 eV off for electrons, against 0.64, and 0.87 for holes, against 0.92. Without silica, both were about twice as far off as predicting no change. Against internal photoemission, the conduction edges of insulators other than silica lay 0.5 eV too low on silicon, on average, and 0.5 eV too high on germanium. Barriers for holes were 0.7 eV too high on average, and Al₂O₃'s and HfO₂'s on silicon 0.9 to 2.3 eV too high. Nine of the alloy channels weren't compared, SiGe among them. The channel's gap, which the barrier for electrons subtracts, is unchecked, as are the density, the permittivity and the bonds.", "properties": {}}, "caveats": ["By our own rule, a cell is partly crystallised if its cations' strongest Bragg peak is over half a perfect crystal's. Glassy ones have 0.15 to 0.4 of it, and some lie between.", "The hybrid's gaps of these glasses can miss those of real films by about 2 eV either way. Silica's is 9.9 eV against a measured 8.9 (Afanas'ev and Stesmans, 2000)."], "quench_ps": 13.8, "partly_crystallised": false, "density_g_cm3": 6.002, "optical_permittivity_zz": 4.426, "gap_ev": {"r2scan": 4.162, "hse06": 5.252, "dielectric_dependent_pbe0": 5.794, "dielectric_dependent_pbe0_with_vibrations": 5.595}, "cations": {"Ta": {"anions_around": 5.9, "median_bond_angstrom": 2.0}, "Zr": {"anions_around": 6.435, "median_bond_angstrom": 2.117}}, "largest_force_left_ev_angstrom": 0.041, "structure_from_learned_potential": {"lattice_angstrom": [[11.2, 0.0, 0.0], [0.0, 11.2, 0.0], [0.0, 0.0, 11.2]], "sites_fractional": [["O", 0.2729, 0.5333, 0.1393], ["O", 0.1222, 0.2432, 0.4377], ["O", 0.3792, 0.0167, 0.9326], ["O", 0.8273, 0.2723, 0.6255], ["O", 0.766, 0.4821, 0.4542], ["O", 0.006, 0.6592, 0.4065], ["O", 0.6196, 0.3443, 0.2518], ["O", 0.7492, 0.1373, 0.9789], ["Zr", 0.6461, 0.7686, 0.476], ["O", 0.0408, 0.9015, 0.3611], ["Zr", 0.6071, 0.9815, 0.6697], ["O", 0.9681, 0.8696, 0.6666], ["O", 0.3973, 0.3893, 0.0262], ["Zr", 0.7172, 0.5241, 0.8995], ["Zr", 0.0963, 0.5879, 0.5324], ["O", 0.25, 0.1639, 0.784], ["Ta", 0.3095, 0.6322, 0.2914], ["O", 0.5885, 0.1476, 0.5216], ["O", 0.7258, 0.8488, 0.0583], ["O", 0.6871, 0.8163, 0.6571], ["Ta", 0.8319, 0.1201, 0.5367], ["Zr", 0.6072, 0.7612, 0.1668], ["Zr", 0.5875, 0.0289, 0.3671], ["O", 0.3408, 0.6606, 0.9248], ["O", 0.3308, 0.2272, 0.5452], ["O", 0.3132, 0.2961, 0.2637], ["Zr", 0.5103, 0.301, 0.9086], ["O", 0.9057, 0.8708, 0.8818], ["O", 0.5199, 0.9043, 0.5172], ["O", 0.2182, 0.5481, 0.4069], ["Ta", 0.3105, 0.9938, 0.7875], ["O", 0.4206, 0.3502, 0.7431], ["O", 0.1976, 0.0586, 0.2335], ["O", 0.8166, 0.4008, 0.807], ["O", 0.5284, 0.646, 0.5375], ["O", 0.6199, 0.6157, 0.0482], ["Ta", 0.8519, 0.6168, 0.3453], ["O", 0.8434, 0.708, 0.2066], ["O", 0.9494, 0.6013, 0.6648], ["Ta", 0.6866, 0.2424, 0.1343], ["O", 0.9177, 0.4799, 0.2635], ["O", 0.3839, 0.8629, 0.7104], ["O", 0.992, 0.0807, 0.5476], ["Zr", 0.8445, 0.749, 0.7102], ["Zr", 0.8073, 0.2168, 0.8181], ["Ta", 0.2486, 0.357, 0.1258], ["Ta", 0.9589, 0.3942, 0.0792], ["O", 0.66, 0.3585, 0.9962], ["O", 0.6284, 0.861, 0.3172], ["O", 0.2261, 0.019, 0.4877], ["Zr", 0.441, 0.5677, 0.03], ["O", 0.6751, 0.0983, 0.2213], ["Zr", 0.2102, 0.7481, 0.0011], ["Zr", 0.3608, 0.0493, 0.112], ["O", 0.7984, 0.6816, 0.875], ["O", 0.1786, 0.7361, 0.2105], ["O", 0.2569, 0.2091, 0.0367], ["O", 0.0528, 0.6794, 0.9823], ["O", 0.1195, 0.3976, 0.997], ["O", 0.44, 0.5249, 0.3197], ["O", 0.5097, 0.9271, 0.1154], ["O", 0.8487, 0.2156, 0.3966], ["Zr", 0.6355, 0.9947, 0.0019], ["Ta", 0.1201, 0.899, 0.2146], ["O", 0.0824, 0.3391, 0.2039], ["O", 0.7655, 0.0687, 0.6966], ["O", 0.5374, 0.3913, 0.5452], ["O", 0.8689, 0.525, 0.0278], ["O", 0.2593, 0.9023, 0.0938], ["Ta", 0.0317, 0.9685, 0.8321], ["Zr", 0.8363, 0.4568, 0.6271], ["O", 0.6152, 0.2379, 0.771], ["O", 0.1834, 0.8719, 0.8641], ["O", 0.7445, 0.9886, 0.4751], ["O", 0.9926, 0.4341, 0.5092], ["O", 0.3454, 0.5975, 0.6594], ["O", 0.5336, 0.4998, 0.8655], ["Zr", 0.1149, 0.2363, 0.8944], ["O", 0.4327, 0.6986, 0.1617], ["O", 0.0011, 0.8813, 0.107], ["Zr", 0.0895, 0.9094, 0.5316], ["O", 0.0967, 0.3171, 0.7239], ["Zr", 0.5921, 0.4664, 0.3805], ["O", 0.1512, 0.9999, 0.6939], ["O", 0.9743, 0.1276, 0.782], ["O", 0.8135, 0.7154, 0.4945], ["O", 0.3531, 0.7609, 0.3889], ["O", 0.6921, 0.5558, 0.7009], ["Zr", 0.9792, 0.3298, 0.3626], ["Zr", 0.2711, 0.1507, 0.3738], ["Zr", 0.8923, 0.7416, 0.0279], ["Zr", 0.5001, 0.5173, 0.6801], ["O", 0.0869, 0.0634, 0.9568], ["Ta", 0.4787, 0.2369, 0.6246], ["O", 0.1794, 0.754, 0.5677], ["O", 0.6611, 0.6344, 0.3231], ["O", 0.4459, 0.0827, 0.7009], ["O", 0.5262, 0.1687, 0.0439], ["O", 0.9385, 0.2812, 0.9543], ["Zr", 0.3689, 0.7525, 0.5703], ["O", 0.6008, 0.9481, 0.8419], ["Zr", 0.1434, 0.1864, 0.6229], ["O", 0.4272, 0.0777, 0.2983], ["O", 0.8471, 0.2873, 0.161]]}, "structure_after_r2scan": {"lattice_angstrom": [[10.887, -0.063, -0.168], [-0.063, 11.573, 0.331], [-0.168, 0.331, 11.088]], "sites_fractional": [["O", 0.273, 0.5361, 0.1338], ["O", 0.1151, 0.2206, 0.4362], ["O", 0.4106, 0.0142, 0.9372], ["O", 0.8444, 0.2723, 0.6293], ["O", 0.7581, 0.4677, 0.4689], ["O", 0.9956, 0.6531, 0.4049], ["O", 0.6208, 0.3276, 0.2507], ["O", 0.7399, 0.1317, 0.9671], ["Zr", 0.6172, 0.738, 0.4802], ["O", 0.0335, 0.8998, 0.3678], ["Zr", 0.6059, 0.968, 0.6616], ["O", 0.9752, 0.8526, 0.6856], ["O", 0.4101, 0.3962, 0.039], ["Zr", 0.7252, 0.5284, 0.8928], ["Zr", 0.1122, 0.5822, 0.5442], ["O", 0.2585, 0.1535, 0.7882], ["Ta", 0.3217, 0.6179, 0.2903], ["O", 0.5844, 0.2536, 0.5001], ["O", 0.7133, 0.8514, 0.0574], ["O", 0.6905, 0.8176, 0.6372], ["Ta", 0.8199, 0.1377, 0.5322], ["Zr", 0.6219, 0.7419, 0.1723], ["Zr", 0.5859, 0.9969, 0.324], ["O", 0.3409, 0.6635, 0.9124], ["O", 0.3202, 0.2147, 0.5506], ["O", 0.3067, 0.2867, 0.2701], ["Zr", 0.5057, 0.3101, 0.9104], ["O", 0.9065, 0.9058, 0.9038], ["O", 0.516, 0.905, 0.4911], ["O", 0.217, 0.5464, 0.3983], ["Ta", 0.3302, 0.9988, 0.787], ["O", 0.3973, 0.347, 0.7554], ["O", 0.1934, 0.0563, 0.2358], ["O", 0.8139, 0.393, 0.8075], ["O", 0.4797, 0.6787, 0.5983], ["O", 0.6302, 0.6121, 0.0424], ["Ta", 0.8426, 0.6085, 0.3489], ["O", 0.8225, 0.6981, 0.1982], ["O", 0.9668, 0.5928, 0.6636], ["Ta", 0.6856, 0.2402, 0.1347], ["O", 0.896, 0.4767, 0.2742], ["O", 0.3997, 0.8803, 0.6991], ["O", 0.9726, 0.0682, 0.5434], ["Zr", 0.8409, 0.724, 0.6939], ["Zr", 0.807, 0.2134, 0.8155], ["Ta", 0.2574, 0.3629, 0.1268], ["Ta", 0.9648, 0.379, 0.0624], ["O", 0.6654, 0.3595, 0.9932], ["O", 0.6531, 0.8363, 0.3231], ["O", 0.2555, 0.9684, 0.4703], ["Zr", 0.4485, 0.57, 0.0215], ["O", 0.6962, 0.0917, 0.2126], ["Zr", 0.2309, 0.7541, 0.0137], ["Zr", 0.3557, 0.057, 0.116], ["O", 0.8123, 0.691, 0.875], ["O", 0.1922, 0.7403, 0.2228], ["O", 0.2711, 0.2151, 0.0403], ["O", 0.0605, 0.7107, 0.9932], ["O", 0.1322, 0.3866, 0.9879], ["O", 0.4439, 0.502, 0.3101], ["O", 0.5149, 0.9439, 0.1484], ["O", 0.847, 0.2352, 0.3942], ["Zr", 0.62, 0.9976, 0.9956], ["Ta", 0.1236, 0.8964, 0.2271], ["O", 0.0853, 0.3597, 0.2019], ["O", 0.7486, 0.0822, 0.6931], ["O", 0.4917, 0.4318, 0.5612], ["O", 0.8812, 0.5093, 0.0131], ["O", 0.2622, 0.9085, 0.0987], ["Ta", 0.0437, 0.97, 0.8362], ["Zr", 0.8502, 0.4532, 0.6336], ["O", 0.6079, 0.256, 0.7679], ["O", 0.2066, 0.883, 0.8654], ["O", 0.6989, 0.0363, 0.473], ["O", 0.008, 0.4281, 0.5146], ["O", 0.2547, 0.5473, 0.66], ["O", 0.5289, 0.5042, 0.8584], ["Zr", 0.1285, 0.2267, 0.8981], ["O", 0.4355, 0.7, 0.1428], ["O", 0.992, 0.8877, 0.1277], ["Zr", 0.0767, 0.9093, 0.5409], ["O", 0.1059, 0.3142, 0.7305], ["Zr", 0.5882, 0.4227, 0.3969], ["O", 0.1636, 0.0043, 0.679], ["O", 0.9903, 0.1227, 0.7729], ["O", 0.796, 0.694, 0.501], ["O", 0.4019, 0.7334, 0.3827], ["O", 0.7253, 0.57, 0.7054], ["Zr", 0.9855, 0.342, 0.3634], ["Zr", 0.2729, 0.1401, 0.3823], ["Zr", 0.8906, 0.7667, 0.0281], ["Zr", 0.4266, 0.5302, 0.6906], ["O", 0.1046, 0.0564, 0.9628], ["Ta", 0.4782, 0.258, 0.6303], ["O", 0.1755, 0.7586, 0.5549], ["O", 0.6447, 0.6163, 0.3363], ["O", 0.4634, 0.0903, 0.6878], ["O", 0.5259, 0.1759, 0.0479], ["O", 0.9489, 0.2625, 0.9471], ["Zr", 0.3522, 0.8184, 0.5343], ["O", 0.6106, 0.9362, 0.8371], ["Zr", 0.1327, 0.1901, 0.6289], ["O", 0.4268, 0.0856, 0.2952], ["O", 0.8553, 0.2827, 0.155]]}, "run_times": ["r²SCAN and HSE06 on the channel's crystal in our DFT code (8 atoms): 120 s on 16 vCPUs (Intel Xeon).", "melt, quench and vibrations of the glass with PET-MAD, 6 runs (104 atoms): 2,234 to 3,612 s each on 4 vCPUs (AMD EPYC).", "r²SCAN relaxation of the glass in our DFT code, 6 runs (104 atoms): 154 to 640 s each on 16 vCPUs (AMD EPYC, Intel Xeon).", "levels of the glass in our DFT code, once with HSE06 and twice with dielectric-dependent PBE0, 6 runs (104 atoms): 223 to 588 s each on 16 vCPUs (AMD EPYC, Intel Xeon).", "melt and quench of the insulator on the channel with PET-MAD, 10 runs (211 atoms): 660 to 1,141 s each on 16 vCPUs (AMD EPYC, Intel Xeon).", "r²SCAN relaxation of the stack in our DFT code, 10 runs (211 atoms): 143 to 467 s each on 16 vCPUs (Intel Xeon)."]}